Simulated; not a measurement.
{"formula": "C12H12CdI2N6", "space_group": "P-1", "property": "band gap", "method": {"name": "HSE06, without phonons or spin–orbit coupling, but for the values that name the coupling", "program": "dft", "known_error": "In our tests on 150 semiconductors to which it gave 1 to 4 eV, HSE06 missed the measured gap by 0.3 eV on average, and was up to about 1 eV too narrow in ionic ones."}, "notes": ["The change that spin–orbit coupling makes to the gap is from HSE06 made self-consistent with it.", "In our tests on 16 gaps under 4 eV, HSE06 with the coupling was 0.2 eV narrower than measured on average, and it can be 1 eV narrower in an ionic crystal.", "Coordinates of k are in the reciprocal axes of the conventional cell."], "structure": {"cell": {"a": 4.063, "b": 7.872, "c": 12.34, "alpha": 91.58, "beta": 92.91, "gamma": 97.23}, "sites": [["Cd", "1a", 0, 0, 0], ["C", "2i", 0.0138, 0.6558, 0.8379], ["C", "2i", 0.0005, 0.4434, 0.2575], ["C", "2i", 0.1505, 0.1233, 0.2587], ["C", "2i", 0.1795, 0.227, 0.3537], ["C", "2i", 0.26, 0.2675, 0.5587], ["C", "2i", 0.3009, 0.1655, 0.4582], ["N", "2i", 0.0562, 0.1828, 0.1637], ["N", "2i", 0.0963, 0.3862, 0.3529], ["N", "2i", 0.442, 0.0271, 0.4511], ["H", "2i", 0.0665, 0.4275, 0.7442], ["H", "2i", 0.0177, 0.3134, 0.5557], ["H", "2i", 0.0867, 0.6069, 0.9155], ["H", "2i", 0.2051, -0.0078, 0.2603], ["H", "2i", 0.2977, 0.1934, 0.6303], ["H", "2i", 0.4434, 0.3827, 0.5636], ["I", "2i", 0.5146, 0.2222, 0.9012]], "relaxed_in": "r²SCAN+rVV10", "starting_structure": "a measured one from the Crystallography Open Database"}, "values": {"band_gap_eV": 2.33, "gap_type": "direct", "valence_top_at": "zone-boundary point k = (0, 0.5, 0)", "conduction_bottom_at": "zone-boundary point k = (0, 0.5, 0)", "least_direct_gap_eV": 2.33, "band_gap_with_spin_orbit_eV": 2.23, "least_direct_gap_with_spin_orbit_eV": 2.23}, "ground_state": {"method": "r²SCAN+rVV10", "program": "dft", "energy_above_hull_meV_per_atom": 249, "band_gap_eV": 1.63, "band_gap_with_spin_orbit_eV": 1.55, "magnetic_order": "none"}, "run_times": {"this_property": ["HSE06 single point with band energies, 2 runs (33 atoms): 26 s (12 k-points, bands at 1 k-point) and 38 s (30 k-points, bands at 7 k-points) on 16 vCPUs (AMD EPYC).", "HSE06+SOC single point with band energies (33 atoms, 12 k-points, bands at 1 k-point): 88 s on 32 vCPUs (AMD EPYC).", "Together these used 64 vCPU-minutes."]}}